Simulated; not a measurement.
{"formula": "SrFeAlO4", "space_group": "I-4", "property": "magnetic ordering temperature, exchange couplings and magnons", "method": {"name": "r²SCAN+U (U = 2.5 eV on Fe) fit to collinear orders' energies, with a classical Monte Carlo", "program": "The DFT code and UppASD 6.0.2", "known_error": "On oxides and fluorides with a U it was mostly too low, and came within a quarter of the measured ordering temperature for 7 of 9 in our first test but only 1 of 11 in a second, where it gave 0.1 to 2 times the measured one, and it was far too high for a ferromagnetic iodide."}, "notes": ["The couplings are from the energies of collinear orders, with the relaxed crystal held. 20 runs were made, in cells of up to 28 atoms. The k-meshes have 24 to 60 points.", "The magnons are from linear spin-wave theory without anisotropy.", "The Curie–Weiss temperature is much rougher than an ordering temperature, and can have the wrong sign where couplings compete.", "A coupling's neighbours are the number of such pairs that an atom of its first site has, on average.", "With the same couplings, quantum spins S would have mean-field and Curie–Weiss temperatures (S + 1)/S times as large as these classical ones.", "With a U the couplings and magnons may still be too strong. Classical spins order too low, which can hide that in the temperature.", "The remaining notes are on the crystal's structure and ground state.", "In our tests on oxides, the gap in r²SCAN with a U missed measured ones by 0.5 eV on average, and was about as often too wide as too narrow.", "r²SCAN+U can choose the wrong magnetic order, or give one to a crystal that really has none."], "structure": {"cell": {"a": 5.365, "c": 7.281}, "sites": [["Sr", "2a", 0, 0, 0], ["Fe", "2c", 0, 0.5, 0.25], ["Al", "2b", 0, 0, 0.5], ["O", "8g", 0.152, 0.2333, 0.3708]], "relaxed_in": "r²SCAN+U (U = 2.5 eV on Fe)", "starting_structure": "a calculated one from the Alexandria database"}, "values": {"neel_temperature_K": 6.4, "mean_field_temperature_K": 12, "curie_weiss_temperature_K": -11, "model_keeps_the_order": true, "magnon_bandwidth_meV": 1.4, "fastest_magnon_speed_km_per_s": 0.76, "slowest_magnon_speed_km_per_s": 0.13, "mean_spins_with_what_they_induce_μB": {"Fe": 5.0}, "chief_couplings": [{"pair": "Fe–Fe", "distance_Å": 5.26, "neighbours": 8, "spins": "half opposed", "J_meV": 0.07}, {"pair": "Fe–Fe", "distance_Å": 5.36, "neighbours": 4, "spins": "opposed", "J_meV": -0.81}, {"pair": "Fe–Fe", "distance_Å": 7.28, "neighbours": 2, "spins": "parallel", "J_meV": 0.01}, {"pair": "Fe–Fe", "distance_Å": 7.59, "neighbours": 4, "spins": "parallel", "J_meV": -0.01}, {"pair": "Fe–Fe", "distance_Å": 9.04, "neighbours": 8, "spins": "opposed", "J_meV": 0.0}, {"pair": "Fe–Fe", "distance_Å": 9.23, "neighbours": 8, "spins": "half opposed", "J_meV": -0.01}]}, "ground_state": {"method": "r²SCAN+U", "program": "dft", "energy_above_hull_meV_per_atom": 108, "magnetic_order": "antiferromagnetic"}, "notes_on_the_results": {"notes": ["They are fitted to E = −Σ J e·e over pairs of unit vectors, so a positive J favours parallel spins. There are 7 couplings, out to 9.2 Å, which take in those of longer bonds. Of the couplings, 1 is too small to tell from none, and taken as none. The fit misses the energies by 0.00 meV per spin, where those energies span 3.5 meV per spin.", "All of one atom's couplings add up to: Fe +3.21 meV. In such a sum each counts as positive where it favours this order. In the model, parallel spins lie 3.0 meV per spin above this order, with the structure held.", "In the model this order is stable against every small turn, so no spiral, canting or other order lies lower."]}, "run_times": {"this_property": ["r²SCAN+U single point, 6 runs (spin-polarised): from 14 s (14 atoms, 54 k-points) to 28 s (28 atoms, 3×3×3 k-mesh) on 4 vCPUs (AMD EPYC), summing to 2.0 min.", "r²SCAN+U single point, 14 runs (spin-polarised): from 7 s (28 atoms, 24 k-points) to 18 s (28 atoms, 30 k-points) on 16 vCPUs (AMD EPYC), summing to 3.0 min.", "UppASD, classical Heisenberg Monte Carlo temperature scan with the model's ground state and spin waves (2 spins and 34 couplings per cell, supercells of some thousands of spins): 29 s on 16 vCPUs (AMD EPYC).", "Together these used 64 vCPU-minutes."]}}